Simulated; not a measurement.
{"material": "amorphous Ge₂₆Sb₁₃As₅Se₅₆", "nominal_atomic_percent": {"As": 5.0, "Ge": 26.0, "Sb": 13.0, "Se": 56.0}, "how_its_cells_were_made": "A learned potential (a NEP) cooled 6 melts of about 100 atoms (starting temperature 1200 K) at 0.7 K/ps, under 0.3 GPa, and another, PET-MAD, annealed them. VASP, in r²SCAN+rVV10 without spin, then relaxed each glass's atoms and volume at 0 K. The melts were cooled under a load, which was chosen to bring six trial glasses near their measured densities. So fast a quench leaves more disorder than a real glass has, and the composition may really crystallise or unmix.", "cell": "Number 5 of 6. One cell's values scatter about the glass's.", "atoms_in_the_cell": {"As": 5, "Ge": 26, "Sb": 13, "Se": 56}, "structure": {"method": "A learned potential's quench, last relaxed in r²SCAN+rVV10 by our DFT code.", "cubic_cell_side_angstrom": 14.21, "positions_angstrom": {"As": [[5.96, 12.19, 8.27], [6.45, 7.31, 2.82], [6.63, 9.35, 1.22], [7.42, 5.84, 1.0], [13.48, 4.07, 8.52]], "Ge": [[12.67, 1.77, 13.41], [5.87, 12.14, 5.77], [14.02, 3.31, 2.46], [4.17, 2.55, 2.55], [11.09, 3.27, 8.82], [10.6, 6.54, 10.23], [9.25, 3.18, 12.33], [13.3, 7.3, 12.4], [9.06, 0.16, 0.73], [13.08, 13.86, 8.6], [9.61, 6.9, 0.12], [1.08, 13.39, 13.15], [3.83, 4.58, 9.97], [1.01, 1.17, 2.37], [4.97, 9.97, 8.65], [6.96, 0.25, 3.19], [6.33, 10.97, 2.96], [2.52, 7.29, 12.47], [2.68, 4.93, 4.02], [9.06, 9.03, 1.51], [2.14, 11.77, 9.71], [1.84, 1.49, 9.91], [12.35, 1.77, 5.57], [4.75, 6.49, 7.14], [10.01, 5.99, 3.72], [0.7, 8.75, 1.2]], "Sb": [[13.96, 10.97, 10.72], [3.95, 11.68, 11.81], [10.77, 12.22, 0.15], [5.83, 1.2, 10.72], [10.21, 7.89, 6.95], [6.34, 4.86, 4.49], [2.58, 11.4, 1.78], [13.62, 8.7, 5.15], [0.04, 11.98, 3.24], [5.37, 4.42, 13.14], [9.35, 13.75, 9.65], [10.42, 9.95, 11.29], [9.61, 13.93, 6.78]], "Se": [[1.54, 13.79, 8.39], [0.99, 14.19, 4.4], [3.26, 2.76, 4.78], [11.22, 5.93, 1.73], [3.12, 6.52, 8.86], [8.84, 11.12, 12.94], [11.91, 5.4, 11.87], [6.2, 12.89, 1.57], [6.16, 4.62, 7.13], [14.17, 2.83, 10.48], [6.13, 8.43, 7.25], [7.86, 11.29, 4.78], [3.11, 0.83, 1.32], [2.73, 10.27, 7.93], [12.05, 7.8, 8.83], [3.38, 2.71, 8.55], [12.18, 13.6, 5.97], [6.17, 12.87, 11.37], [0.35, 5.26, 3.75], [7.56, 1.17, 8.73], [11.92, 2.48, 3.35], [8.83, 7.92, 10.98], [10.42, 2.26, 0.23], [0.03, 2.62, 6.74], [8.68, 4.07, 3.85], [13.03, 9.07, 2.61], [11.48, 6.05, 5.64], [10.84, 1.83, 10.68], [12.71, 11.45, 8.52], [6.0, 6.85, 13.51], [8.26, 11.52, 8.29], [3.5, 6.9, 5.1], [2.62, 0.91, 12.05], [13.38, 13.37, 11.57], [6.11, 4.45, 10.58], [0.73, 7.64, 10.75], [11.3, 9.81, 5.61], [0.6, 6.66, 0.01], [0.78, 10.86, 5.42], [0.93, 10.64, 13.97], [12.02, 9.1, 13.26], [2.78, 8.8, 2.28], [10.26, 2.45, 6.67], [10.06, 11.06, 2.35], [9.32, 0.28, 3.25], [13.84, 3.71, 0.15], [3.56, 4.74, 1.78], [9.4, 4.95, 8.98], [7.44, 1.52, 12.71], [13.71, 0.05, 0.83], [2.75, 4.65, 12.11], [4.35, 10.87, 4.36], [4.93, 9.41, 10.98], [6.43, 2.27, 2.03], [8.57, 7.99, 3.85], [5.78, 0.29, 5.24]]}}, "density": {"method": "The volume that VASP's r²SCAN+rVV10 gave after the learned potential's quench.", "known_error": "It was about 4% under the measured density in 32 chalcogenide glasses and films.", "g_per_cm3": 4.78}, "thermal_conductivity": {"method": "Calculated by the harmonic theory of Allen and Feldman, in r²SCAN+rVV10 without spin, by our plane-wave PAW DFT code. That relaxed the cell's atoms again at its volume, to 0.003 eV/Å, and found its force constants by perturbation theory, at 300 eV and Γ. They were interpolated to 4×4×4 wavevectors. The long-ranged forces of the Born charges are left out in this cell, where the filled and empty levels at that k-point, which may be a defect's, lie within 0.5 eV, and the levels there are smeared by 0.05 eV. A mode's diffusivity sums its couplings to the others by the heat flux, and we gave that sum's delta function a Gaussian's standard deviation of 0.38 meV, which is four spacings of the lower half of the modes. The modes have Bose–Einstein statistics, and the structure is frozen at every temperature. Anharmonicity, the long free paths of sound waves, any electrons' heat and a film's interfaces are left out.", "known_error": "It usually reads low, and it failed its check on changes. For about 35 chalcogenide glasses and films at room temperature, it gave a median of about 0.75 of the measured value, and 0.6 to 1.15 for eight in ten. Most bulk selenides read about 0.7, as did Ge₂Sb₂Te₅, the best-measured film, while one laboratory's films and two Te-rich glasses mostly read high. It followed the changes among bulk Ge–Ga–Se glasses, but among like tellurides it did worse than assuming none. Other temperatures are unchecked, and many such glasses soften or crystallise below 600 K.", "at_300_k_w_per_m_k": 0.153, "along_x_y_and_z_at_300_k_w_per_m_k": [0.137, 0.16, 0.163], "by_temperature_w_per_m_k": {"100 K": 0.14, "150 K": 0.147, "200 K": 0.151, "250 K": 0.152, "300 K": 0.153, "400 K": 0.154, "500 K": 0.155, "600 K": 0.155}}, "run_times": ["r²SCAN+rVV10 relaxation, perturbation theory and Allen–Feldman sums in our DFT code (100 atoms): 873 s on 16 vCPUs (AMD EPYC)."]}